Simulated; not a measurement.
{"formula": "Na2Mn3Br6Cl2", "space_group": "R-3m", "property": "relaxed structure and formation energy", "method": {"name": "r²SCAN+U+rVV10 (U = 1.7 eV on Mn)", "program": "dft", "known_error": "On oxides and halides with a U in our tests, it missed measured formation enthalpies by 0.03 eV per atom and volumes by 2% on average. Its competing phases and elements may have used any of our builds. Put on one zero, their energies agreed within 0.13 meV per atom in nine of ten, but about one magnetic run in fifty ended in another state."}, "notes": ["A learned potential took the relaxation's first steps, and DFT finished it. No distortion of lower symmetry was looked for, except any that an order of spins or orbitals brings, so the crystal may be unstable against one.", "The hull is built from a list of measured and predicted phases of these elements, in the same method. Most of those were relaxed by a learned potential and then loosely by DFT, which in a few left the potential's cell as it was.", "The energies of the metals with a U, and of O₂, F₂ and Cl₂, each have a shift that is fitted to measured formation enthalpies.", "The formation energy is relative to bcc Na, Mn's fitted energy, solid Br₂ and Cl₂'s fitted energy.", "Our list of phases has no other structure of this formula, so none was compared.", "Its gap is called direct or indirect in the zone of the magnetic cell, which is twice as large as the crystal's primitive cell and folds its bands.", "In our tests on five chlorides and bromides, the gap in r²SCAN with a U was up to 1.5 eV too narrow.", "r²SCAN+U+rVV10 can choose the wrong magnetic order, or give one to a crystal that really has none."], "caution": "Some of these results are doubtful; see the notes after them.", "values": {"formation_energy_eV_per_atom": -1.486, "energy_above_hull_meV_per_atom": 30, "band_gap_eV": 3.79, "gap_is_direct": true, "least_direct_gap_eV": 3.79, "density_g_per_cm3": 3.56, "volume_Å3_per_atom": 27.35, "magnetic_order": "antiferromagnetic", "kind_of_order_is_decided_in_this_method": false, "net_moment_μB_per_formula_unit": 0.0, "dimensions_of_bonding": 3, "is_polar": false, "nearest_neighbours_Å": {"Mn–Cl": 2.59, "Mn–Br": 2.69, "Na–Br": 2.93}, "neighbours": {"Na": "6 Br (3 at 2.93 and 3 at 2.95 Å) [NaBr₆ trigonal prism]", "Mn": "2 Cl at 2.59 Å and 4 Br at 2.69 Å [MnCl₂Br₄ octahedron, angles 86 to 94°]", "Br": "2 Mn at 2.69 Å and 2 Na at 2.93 and 2.95 Å", "Cl": "3 Mn at 2.59 Å"}, "shortest_distances_of_other_pairs_Å": {"Mn–Mn": 3.84}, "lowest_mixture_of_other_formulas": [{"formula": "MnBr2", "space_group": "P-3m1", "share_of_atoms": 0.635, "formation_energy_eV_per_atom": -1.259, "structure_is_from": "the Materials Project"}, {"formula": "Na6MnCl8", "space_group": "Fm-3m", "share_of_atoms": 0.288, "formation_energy_eV_per_atom": -2.003, "structure_is_from": "the Materials Project"}, {"formula": "NaBr", "space_group": "Fm-3m", "share_of_atoms": 0.077, "formation_energy_eV_per_atom": -1.8, "structure_is_from": "the Materials Project"}], "energy_above_that_mixture_meV_per_atom": 30}, "structure": {"cell": {"a": 7.677, "c": 20.893}, "sites": [["Na", "6c", 0, 0, 0.3363], ["Mn", "9d", 0.5, 0, 0.5], ["Br", "18h", 0.1635, 0.8365, 0.2407], ["Cl", "6c", 0, 0, 0.103]], "relaxed_in": "r²SCAN+U+rVV10 (U = 1.7 eV on Mn)", "before_relaxation": {"source": "a calculated one, made by putting other elements into a structure from the Materials Project or the Crystallography Open Database and relaxing it with the learned potential PET-OMat", "space_group": "R-3m", "cell": {"a": 7.791, "c": 21.268}, "sites": [["Na", "6c", 0, 0, 0.337], ["Mn", "9d", 0.5, 0, 0.5], ["Br", "18h", 0.1613, 0.8387, 0.2393], ["Cl", "6c", 0, 0, 0.1058]]}}, "notes_on_the_results": {"notes": ["Through its 6 Br, Na shares edges with 3 Na and 3 Mn, and corners with 6 Mn. Through its 4 Br and 2 Cl, Mn shares edges with 2 Na and 4 Mn, and corners with 4 Na.", "The magnetic order is undecided, since the lowest states are too close to rank with confidence.", "The gap depends on the order: in r²SCAN+U+rVV10 and on the same k-points, another state, with a net moment of 15.0 μB per formula unit, has a gap that is 0.09 eV narrower.", "Occupations of the d shells' natural orbitals, out of 1 for each spin, with U = 1.7 eV on Mn: Mn, majority 1.00 × 5 and minority 0.10, 0.09, 0.02 × 3."]}, "run_times": {"relaxation_and_ground_state": ["The learned potential PET-OMat, first guess at the structure, which DFT may not use (13 atoms): 13 s on 4 vCPUs (AMD EPYC).", "r²SCAN+U+rVV10 single point, 4 runs (13 atoms, spin-polarised): from 9 s (16 k-points, light settings) to 16 s (32 k-points, light settings) on 4 vCPUs (Intel Xeon), summing to 51 s.", "r²SCAN+U+rVV10 single point, 8 runs (spin-polarised): from 8 s (26 atoms, 16 k-points, light settings) to 19 s (26 atoms, 64 k-points) on 16 vCPUs (Intel Xeon), summing to 95 s.", "r²SCAN+U+rVV10 relaxation (13 atoms, 3×3×3 k-mesh, spin-polarised, 5 steps): 16 s on 16 vCPUs (Intel Xeon).", "r²SCAN+U+rVV10 single point with band energies, 2 runs (26 atoms, 64 k-points, spin-polarised): 15 s (bands at 8 k-points) and 28 s (bands at 25 k-points) on 16 vCPUs (Intel Xeon).", "Together these used 45 vCPU-minutes."]}}